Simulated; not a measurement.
{"material": "amorphous SiO₂/largely crystalline HfO₂ with an oxide layer of Th", "family": "dipole layers between amorphous silica and largely crystalline hafnia", "design": {"dopant": "Th", "codopant": null, "share": 50}, "added_cations_1e14_per_cm2": {"Th": 7.26}, "method": "Learned potentials made this structure. NEP89 quenched the two films, and PET-MAD relaxed them, and then, with every mass set to 25 u, melted the middle of the stack at 5000 K, held it at 3200 K for 4.5 ps, cooled it to 1400 K in 9 ps and then to 100 K, and relaxed it. r²SCAN at 500 eV (PAW, Γ point, dipole correction) then relaxed it for up to 12 steps, towards 0.12 eV/Å. Atoms tagged 0 stayed where the potentials put them, and those tagged 2 moved as one body. The undoped stacks' and crystalline oxides' values were calculated beforehand in the DFT code, with the same PAW files. A threshold shift is the vacuum step of a blank, which is the same stack with a layer of HfO₂, less this stack's.", "check_against_measurements": "This method missed its check: for six elements, differences between mean shifts were 0.32 V off, where 0.25 was allowed and predicting no change gives 0.44. That supports a large change's direction, and not its size. The other quantities are unchecked. No measured shift was compared for Th.", "limits": "There is no silicon channel, gate metal or fixed charge, and the layer was put at the interface by hand. The potentials have no explicit long-range electrostatics. PET-MAD's energies favour large dipoles more than r²SCAN's do, so it probably exaggerates differences between layers. The slab's free faces can set its gap. The melt's height is fixed by an assumed volume for each oxide, which the added thickness mostly repeats.", "note": "This is one small glass. Its step scatters from glass to glass by 0.6 to 1.2 V, depending on the layer, so only the mean of many is a prediction. A state's shares are as the DFT code divides it among the atoms, and another division would give other shares.", "zero_of_the_shifts": "The blank only adds HfO₂ to HfO₂, which should shift nothing, yet its vacuum step lies 0.26 ± 0.05 V from that of the stack with no layer, for an unknown cause. So the zero of these shifts is unsure by about that much, and those from the blank were mostly more negative than the measured ones.", "threshold_shift_of_all_cells_V": {"mean": -0.469, "standard_error": 0.066, "cells": 127, "mean_from_the_stack_with_no_layer": -0.197}, "r2SCAN": {"vacuum_step_hafnia_less_silica_eV": 0.495, "slab_gap_eV": 3.718, "highest_filled_state_shares": {"O": 0.95, "Si": 0.0, "Hf": 0.05, "Th": 0.0}, "lowest_empty_state_shares": {"O": 0.66, "Si": 0.3, "Hf": 0.0, "Th": 0.04}, "threshold_shift_V": -2.045, "largest_force_left_eV_per_angstrom": 0.118, "dopants": {"Th": {"effective_coordination_number": 5.26, "oxygen_bond_angstrom": 2.315, "share_of_its_oxygens_on_Si": 0.51, "share_of_its_oxygens_on_Hf": 0.51}}, "Si_O_Si_bridges": 39, "oxygens_on_one_Si": 18, "O_O_bonds": 0}, "structure_from_the_learned_potentials": {"cell_angstrom": [10.5, 10.5, 30.0], "elements": "O O Si O O O O O O O Si O O O Si Si O O Si Si O O Si Si O O Si O Si Si O Si Si Si Si Si O Si Si O Si O Si O O O O O Si O O O O O O Si O O O O O O O Si O O Si O O O O O Hf O O Hf O O O O O Hf Hf Hf O Hf O O O O Hf O O O Hf O O Hf Hf O O O O O O O Hf O O O Hf Hf Hf O O O O O O O O Hf O O O Hf Hf Hf O Hf O Hf O O Hf O O O O Hf Hf Hf O O Th Th O O O Th Th O O Th O O O O O O O Th Th O O O Th O", "tags": "010111010010110100001001011111000111000000000101000011110111110111111000211212212211112222212211112211211212211121122121221121121222211211221221111111111111111111111111", "positions_angstrom": [[8.918, 8.432, 8.516], [3.122, 0.026, 12.409], [9.775, 1.052, 7.282], [7.529, 9.959, 10.185], [9.668, 8.546, 10.93], [5.302, 0.6, 11.1], [4.837, 8.443, 8.114], [1.934, 4.03, 12.814], [6.283, 1.078, 8.73], [0.777, 1.049, 6.695], [5.798, 7.339, 11.333], [5.702, 6.305, 5.685], [0.727, 0.475, 11.334], [4.925, 6.685, 10.123], [7.134, 6.383, 6.558], [1.515, 10.426, 12.662], [3.78, 4.45, 5.43], [2.109, 9.531, 5.57], [1.842, 8.138, 6.411], [5.511, 2.351, 8.084], [2.139, 7.002, 17.675], [2.535, 3.349, 7.384], [4.111, 5.93, 6.081], [9.427, 4.241, 10.507], [6.579, 3.515, 7.861], [8.535, 4.559, 11.818], [0.41, 1.534, 10.121], [4.327, 4.412, 11.941], [8.883, 9.735, 14.82], [8.348, 8.603, 10.054], [4.159, 5.885, 7.705], [8.142, 3.76, 7.583], [2.794, 3.078, 8.953], [0.613, 7.675, 13.745], [2.758, 4.699, 11.588], [9.442, 3.69, 15.877], [8.94, 2.442, 6.983], [2.239, 0.499, 6.268], [9.228, 8.556, 6.925], [8.087, 7.658, 6.156], [5.133, 6.892, 8.548], [8.111, 5.044, 6.558], [3.501, 2.99, 6.12], [4.367, 2.756, 9.153], [4.866, 2.257, 6.61], [10.264, 2.856, 10.764], [2.849, 6.98, 5.762], [6.403, 4.137, 13.559], [3.508, 9.333, 8.443], [3.264, 0.193, 7.549], [6.653, 6.576, 8.1], [2.259, 8.384, 7.98], [7.298, 7.522, 10.741], [1.145, 0.51, 14.089], [8.721, 3.525, 14.44], [4.207, 9.972, 11.38], [0.204, 7.961, 6.468], [2.49, 4.262, 10.028], [7.449, 1.943, 11.057], [5.912, 6.389, 12.656], [5.028, 8.66, 11.838], [6.765, 0.779, 16.421], [8.663, 4.085, 9.094], [6.689, 0.807, 10.261], [3.353, 9.556, 10.026], [2.505, 6.304, 11.638], [5.106, 5.007, 13.213], [1.845, 1.851, 9.424], [9.96, 8.453, 14.588], [9.102, 10.183, 6.673], [2.8, 1.732, 5.337], [9.939, 0.973, 8.902], [0.006, 8.102, 24.236], [5.354, 0.1, 21.01], [10.474, 6.271, 18.948], [7.005, 2.854, 24.239], [7.249, 5.338, 18.727], [1.758, 4.147, 24.61], [3.505, 1.378, 22.849], [5.357, 1.492, 14.11], [0.004, 9.353, 22.653], [3.505, 2.852, 24.236], [4.803, 1.078, 15.92], [10.461, 0.435, 19.802], [7.537, 8.882, 15.001], [7.177, 1.866, 18.086], [8.756, 1.708, 24.663], [3.505, 6.629, 22.851], [7.006, 6.628, 22.85], [8.754, 9.397, 24.611], [8.756, 5.516, 23.138], [3.228, 8.689, 19.522], [0.006, 6.631, 22.847], [1.754, 1.706, 24.661], [2.8, 2.565, 18.108], [1.108, 1.248, 18.187], [4.614, 9.593, 16.119], [2.148, 5.624, 19.116], [3.506, 8.102, 24.238], [5.255, 1.706, 24.662], [6.227, 8.11, 19.535], [5.254, 2.718, 17.219], [0.005, 1.38, 22.85], [1.594, 6.176, 20.932], [5.39, 5.484, 21.044], [5.256, 6.956, 24.663], [3.363, 8.741, 17.561], [7.004, 9.352, 22.654], [0.004, 4.103, 22.656], [10.006, 5.245, 15.841], [7.128, 9.627, 20.554], [4.83, 3.548, 20.596], [7.007, 8.101, 24.238], [1.604, 0.36, 20.935], [2.818, 1.76, 16.137], [5.251, 4.147, 24.611], [8.752, 4.148, 24.613], [8.408, 7.968, 20.823], [7.006, 1.379, 22.851], [4.833, 7.216, 17.281], [8.758, 6.956, 24.663], [5.255, 0.266, 23.138], [6.381, 2.799, 19.702], [1.216, 3.866, 18.884], [3.505, 4.102, 22.653], [7.002, 6.458, 20.325], [10.313, 7.389, 20.68], [1.754, 0.267, 23.135], [8.84, 0.15, 21.013], [5.255, 5.517, 23.138], [5.254, 9.396, 24.611], [8.754, 0.268, 23.138], [7.005, 4.101, 22.655], [8.514, 7.806, 17.576], [3.509, 0.004, 20.224], [1.753, 9.397, 24.609], [0.309, 2.814, 15.878], [8.399, 3.363, 17.089], [3.505, 9.351, 22.653], [0.005, 2.852, 24.239], [0.971, 0.791, 16.1], [1.754, 5.517, 23.138], [1.754, 6.956, 24.663], [10.364, 6.59, 12.818], [6.688, 8.81, 17.063], [0.043, 7.792, 17.038], [8.72, 0.348, 13.692], [4.204, 5.186, 14.547], [0.076, 8.972, 19.351], [0.896, 7.304, 10.624], [9.364, 4.183, 19.236], [3.476, 2.178, 20.017], [9.598, 10.325, 16.19], [1.899, 4.643, 14.958], [2.928, 4.335, 16.852], [9.131, 2.005, 19.181], [3.773, 0.366, 18.24], [1.296, 8.758, 12.696], [7.245, 10.492, 18.756], [8.881, 5.568, 20.967], [6.984, 5.909, 15.556], [5.402, 5.126, 16.881], [8.219, 5.714, 13.735], [10.422, 5.501, 10.214], [1.672, 9.44, 16.656], [3.914, 4.538, 19.117], [7.296, 2.014, 13.273], [1.52, 6.953, 14.858]]}, "structure_after_r2SCAN": {"cell_angstrom": [10.5, 10.5, 30.0], "elements": "O O Si O O O O O O O Si O O O Si Si O O Si Si O O Si Si O O Si O Si Si O Si Si Si Si Si O Si Si O Si O Si O O O O O Si O O O O O O Si O O O O O O O Si O O Si O O O O O Hf O O Hf O O O O O Hf Hf Hf O Hf O O O O Hf O O O Hf O O Hf Hf O O O O O O O Hf O O O Hf Hf Hf O O O O O O O O Hf O O O Hf Hf Hf O Hf O Hf O O Hf O O O O Hf Hf Hf O O Th Th O O O Th Th O O Th O O O O O O O Th Th O O O Th O", "tags": "010111010010110100001001011111000111000000000101000011110111110111111000211212212211112222212211112211211212211121122121221121121222211211221221111111111111111111111111", "positions_angstrom": [[8.918, 8.432, 8.516], [3.19, 0.188, 12.32], [9.775, 1.052, 7.282], [7.634, 10.035, 10.162], [9.715, 8.554, 10.923], [5.373, 0.606, 11.05], [4.837, 8.443, 8.114], [2.027, 4.085, 12.747], [6.283, 1.078, 8.73], [0.777, 1.049, 6.695], [5.814, 7.392, 11.322], [5.702, 6.305, 5.685], [0.739, 0.502, 11.28], [4.95, 6.715, 10.121], [7.134, 6.383, 6.558], [1.6, 10.496, 12.572], [3.78, 4.45, 5.43], [2.109, 9.531, 5.57], [1.842, 8.138, 6.411], [5.511, 2.351, 8.084], [2.48, 7.183, 17.496], [2.535, 3.349, 7.384], [4.111, 5.93, 6.081], [9.537, 4.334, 10.421], [6.579, 3.515, 7.861], [8.668, 4.74, 11.7], [0.422, 1.57, 10.093], [4.429, 4.453, 11.854], [9.178, 9.813, 14.643], [8.392, 8.652, 10.063], [4.159, 5.885, 7.705], [8.142, 3.76, 7.583], [2.794, 3.078, 8.953], [0.864, 7.697, 13.609], [2.852, 4.746, 11.531], [9.64, 3.84, 15.717], [8.94, 2.442, 6.983], [2.239, 0.499, 6.268], [9.228, 8.556, 6.925], [8.087, 7.658, 6.156], [5.133, 6.892, 8.548], [8.111, 5.044, 6.558], [3.501, 2.99, 6.12], [4.367, 2.756, 9.153], [4.866, 2.257, 6.61], [10.351, 2.939, 10.703], [2.849, 6.98, 5.762], [6.59, 4.178, 13.41], [3.508, 9.333, 8.443], [3.264, 0.193, 7.549], [6.653, 6.576, 8.1], [2.259, 8.384, 7.98], [7.308, 7.603, 10.728], [1.257, 0.595, 13.99], [8.93, 3.669, 14.282], [4.257, 10.024, 11.35], [0.204, 7.961, 6.468], [2.52, 4.276, 9.996], [7.514, 2.002, 11.053], [5.968, 6.437, 12.621], [5.029, 8.696, 11.844], [7.041, 1.061, 16.164], [8.663, 4.085, 9.094], [6.764, 0.865, 10.256], [3.367, 9.557, 10.019], [2.609, 6.351, 11.516], [5.254, 4.995, 13.126], [1.857, 1.839, 9.381], [10.241, 8.515, 14.454], [9.102, 10.183, 6.673], [2.8, 1.732, 5.337], [9.939, 0.973, 8.902], [0.441, 8.312, 24.03], [5.782, 0.312, 20.8], [10.841, 6.414, 18.748], [7.44, 3.064, 24.032], [7.584, 5.532, 18.563], [2.194, 4.357, 24.404], [3.941, 1.588, 22.642], [5.45, 1.607, 13.982], [0.439, 9.563, 22.446], [3.941, 3.062, 24.03], [5.013, 1.214, 15.829], [10.872, 0.58, 19.626], [7.82, 8.964, 14.8], [7.515, 2.006, 17.922], [9.191, 1.918, 24.456], [3.941, 6.839, 22.644], [7.442, 6.838, 22.644], [9.189, 9.607, 24.404], [9.191, 5.726, 22.931], [3.665, 8.882, 19.339], [0.442, 6.841, 22.64], [2.19, 1.916, 24.454], [3.143, 2.714, 17.973], [1.458, 1.384, 18.034], [4.946, 9.719, 15.972], [2.484, 5.74, 18.891], [3.941, 8.312, 24.031], [5.69, 1.916, 24.456], [6.616, 8.299, 19.377], [5.394, 2.879, 17.106], [0.44, 1.59, 22.643], [2.013, 6.353, 20.722], [5.812, 5.665, 20.853], [5.691, 7.166, 24.456], [3.682, 8.87, 17.384], [7.44, 9.562, 22.447], [0.44, 4.313, 22.45], [10.258, 5.36, 15.733], [7.542, 9.813, 20.352], [5.194, 3.736, 20.456], [7.442, 8.311, 24.031], [2.028, 0.534, 20.739], [3.024, 2.002, 15.929], [5.687, 4.357, 24.404], [9.187, 4.358, 24.406], [8.833, 8.174, 20.622], [7.441, 1.589, 22.644], [5.194, 7.374, 17.159], [9.193, 7.166, 24.456], [5.691, 0.476, 22.931], [6.728, 2.999, 19.496], [1.52, 3.97, 18.825], [3.94, 4.312, 22.446], [7.403, 6.659, 20.15], [10.72, 7.538, 20.497], [2.19, 0.477, 22.929], [9.236, 0.371, 20.808], [5.69, 5.727, 22.932], [5.69, 9.606, 24.404], [9.189, 0.478, 22.931], [7.44, 4.311, 22.448], [8.833, 7.929, 17.386], [3.928, 0.185, 20.034], [2.189, 9.607, 24.402], [0.466, 2.908, 15.779], [8.575, 3.554, 16.912], [3.941, 9.561, 22.447], [0.441, 3.062, 24.032], [1.226, 0.923, 15.994], [2.19, 5.727, 22.932], [2.19, 7.166, 24.456], [10.574, 6.65, 12.677], [7.004, 8.932, 16.883], [0.372, 7.928, 16.888], [8.992, 0.402, 13.497], [4.395, 5.143, 14.482], [0.476, 9.134, 19.163], [0.993, 7.369, 10.512], [9.707, 4.344, 19.023], [3.867, 2.352, 19.85], [9.852, 10.409, 16.031], [2.128, 4.639, 14.908], [3.124, 4.569, 16.859], [9.465, 2.143, 18.898], [4.097, 0.574, 18.018], [1.493, 8.817, 12.56], [7.606, 10.618, 18.51], [9.292, 5.765, 20.769], [7.208, 6.019, 15.416], [5.705, 5.242, 16.836], [8.364, 5.865, 13.592], [10.524, 5.56, 9.997], [1.989, 9.602, 16.482], [4.28, 4.745, 19.008], [7.459, 2.047, 13.306], [1.794, 6.983, 14.691]]}, "run_times": ["melt and quench of 2 cells with the learned potential PET-MAD, 64 runs (168 atoms): 2,776 to 5,001 s each on 4 vCPUs (AMD EPYC, Intel Xeon).", "r²SCAN relaxation, 127 runs (168 atoms): 162 to 802 s each on 16 vCPUs (AMD EPYC, Intel Xeon).", "HSE06 single point, 4 runs (168 atoms): 509 to 933 s each on 16 vCPUs (AMD EPYC, Intel Xeon)."]}